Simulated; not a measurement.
{"formula": "SrZrGe2O7", "space_group": "C2", "property": "spin–orbit splittings at the band edges", "method": {"name": "r²SCAN with spin–orbit coupling", "program": "dft", "known_error": "In our tests on 11 semiconductors with no atom heavier than tellurium, r²SCAN's split-off energies were typically 5% under the measured ones (in Carrier and Wei, arXiv:cond-mat/0403409), while its gaps are usually too narrow, and its spin splittings have had only one test against measurement (Sakano et al., arXiv:1205.3005)."}, "notes": ["The bands, and so the gap, were made self-consistent with spin–orbit coupling, with no atom moved.", "The remaining notes are on the crystal's structure and ground state.", "The gap in r²SCAN is typically 20 to 30% too narrow, by our tests."], "structure": {"cell": {"a": 7.211, "b": 8.888, "c": 4.859, "beta": 100.09}, "sites": [["Sr", "2a", 0, 0, 0], ["Zr", "2a", 0, 0.5952, 0], ["Ge", "4c", 0.2166, 0.2725, 0.4275], ["O", "2b", 0, 0.1961, 0.5], ["O", "4c", 0.1225, 0.7788, 0.2642], ["O", "4c", 0.1776, 0.4395, 0.2353], ["O", "4c", 0.2182, 0.6301, 0.7848]], "relaxed_in": "r²SCAN", "starting_structure": "a calculated one from the Open Quantum Materials Database"}, "values": {"r²SCAN_gap_without_the_coupling_eV": 4.67, "r²SCAN_gap_with_the_coupling_eV": 4.67, "valence_top_at": "Γ", "conduction_bottom_at": "Γ", "valence_spin_splitting_meV": 0, "valence_spin_splitting_coefficient_α_eV_Å": "under 0.05", "conduction_spin_splitting_meV": 0, "conduction_spin_splitting_coefficient_α_eV_Å": "under 0.05"}, "ground_state": {"method": "r²SCAN", "program": "dft", "energy_above_hull_meV_per_atom": 12, "magnetic_order": "none"}, "notes_on_the_results": {"notes": ["Without the coupling, neither edge is a threefold level that lies clear of the other bands, so no split-off energy is given.", "Spins at the valence edge: the band's two branches lie within 1 meV of each other. Near Γ they have no splitting that is linear in k, or one with a coefficient under 0.05 eV Å.", "Spins at the conduction edge: the band's two branches lie within 1 meV of each other. Near Γ they have no splitting that is linear in k, or one with a coefficient under 0.05 eV Å."]}, "run_times": {"this_property": ["r²SCAN+SOC single point with band energies (11 atoms, 64 k-points, with a search for the band edges over many further k-points): 27 s on 16 vCPUs (AMD EPYC)."]}}